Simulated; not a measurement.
{"formula": "Li2MgMnBr6", "space_group": "R3", "property": "refractive index and optical absorption", "method": {"name": "r²SCAN+U by independent particles, moved to HSE06's gap, without excitons, local fields, phonons or spin–orbit coupling", "program": "dft", "known_error": "We have no test on magnets, and in our tests on 54 other crystals with direct gaps over 1.2 eV, it missed the refractive index measured below the gap by 3% on average."}, "notes": ["In a magnet one shift for all transitions is crude, and those within an ion's own shell, which colour many such crystals, are missing.", "The onsets share the error of HSE06's gap. We have no test on such salts of divalent manganese, and in our tests on ten ionic halides without moments, to which it gave 4 to 6 eV, HSE06 was 1.1 to 2.6 eV narrower than the measured band gap.", "The remaining notes are on the crystal's structure and ground state.", "In our tests on five chlorides and bromides, the gap in r²SCAN with a U was up to 1.5 eV too narrow.", "r²SCAN+U can choose the wrong magnetic order, or give one to a crystal that really has none."], "structure": {"cell": {"a": 6.751, "c": 18.547}, "sites": [["Li", "3a", 0, 0, 0], ["Li", "3a", 0, 0, 0.4983], ["Mg", "3a", 0, 0, 0.6887], ["Mn", "3a", 0, 0, 0.1894], ["Br", "9b", 0.0209, 0.3491, 0.2637], ["Br", "9b", 0.0199, 0.6742, 0.7632]], "relaxed_in": "r²SCAN+U (U = 1.7 eV on Mn)", "starting_structure": "a calculated one from the Alexandria database"}, "values": {"refractive_index_at_long_wavelengths": 1.88, "electronic_permittivity": 3.52, "refractive_index_at_589_nm": 1.92, "birefringence_at_long_wavelengths": 0.003, "birefringence_at_589_nm": 0.005, "abbe_number": 31, "onset_of_direct_absorption_at_1_per_μm_eV": 4.93, "onset_above_band_gap_eV": 0.11, "onset_of_direct_absorption_at_10_per_μm_eV": 5.34, "direct_absorption_at_589_nm_per_μm": 0, "efficiency_of_an_ideal_solar_cell_0.5_μm_thick_by_direct_absorption_percent": 0.0}, "ground_state": {"method": "r²SCAN+U", "program": "dft", "energy_above_hull_meV_per_atom": 37, "magnetic_order": "antiferromagnetic"}, "notes_on_the_results": {"notes": ["Every transition is moved up by 0.52 eV, which makes the least direct gap 4.84 eV, as in HSE06. The band gap in HSE06 is 4.82 eV, and without phonons nothing is absorbed between the two.", "The transition across r²SCAN+U's least direct gap is weak: its Kane energy 2|p|²/m is 0.13 eV, as a mean over polarisations (0.20 across c and 0.00 along c). That is summed over the 2 transitions within about 0.03 eV of the lowest. The first transition at that point whose mean Kane energy is 1 eV or more lies 0.18 eV higher.", "The polarisations' onsets lie close together: their spread, from where one reaches 1 per μm to where all do, is 0.05 eV.", "Up to 12 eV, the mean ε₂, smoothed by 0.1 eV, has a peak of 5.7 at 9.4 eV."]}, "run_times": {"this_property": ["HSE06 single point with band energies (20 atoms, 16 k-points, bands at 5 k-points, spin-polarised): 41 s on 16 vCPUs (AMD EPYC).", "r²SCAN+U single point with independent-particle optics (20 atoms, 98 k-points, 173 bands, k·p interpolation between the k-points, spin-polarised): 77 s on 16 vCPUs (Intel Xeon).", "r²SCAN+U single point with independent-particle optics (20 atoms, 98 k-points, 1 k-point for the optics, 55 empty bands, spin-polarised): 1.7 min on 16 vCPUs (Intel Xeon).", "Together these used 59 vCPU-minutes."]}}